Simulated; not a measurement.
{"formula": "FePd12Al3", "space_group": "P4/mmm", "property": "orbital make-up of the electronic states", "method": {"name": "r²SCAN, with Löwdin's projections of the states", "program": "our DFT code", "known_error": "In our tests on 61 crystals, our DFT code and VASP agreed within 0.05 eV on a centre and 1 point on a share nine times in ten, but another choice of orbitals often changes a share by 10 to 60% of itself, and typically moves a centre by 0.1 eV, or by 0.3 for an early metal's d and 0.7 for a metal's p."}, "notes": ["Our DFT code projects the states on free atoms' orbitals, made orthogonal by Löwdin's method, and our own script averages over energy, so counts and shares are approximate.", "A shell's centre is the mean energy of the middle 80% of its filled states, over all its element's atoms, and its marks are the means around their 10% and 90% points. Its count includes its share of the bonds, so a formally empty shell has one too.", "Energies are from the Fermi level, and states are counted down to −12 eV, or −17 for Al 3p. A shell may have gaps between its marks, so its centre is a mean and needn't be a level. Weight in a distant band can pull a mark far out, and the centre too.", "Densities of states are of both spins, and are converged to about 5%, except beside narrow peaks and in dips. Those at the Fermi level are averaged over about 0.1 eV, so beside a steep edge they take in its tail.", "The rest of the states lies in shells that aren't named, such as most elements' outer s, or in no orbital, as between the atoms. Most metals' empty p shells aren't projected on, so their neighbours' counts and shares take in part of that weight.", "The remaining notes are on the crystal's structure and ground state.", "r²SCAN puts the magnetic metals Cr, Fe and Co too low in energy beside many of their compounds, so one that has been made can seem unstable, most of all where that element is among its competing phases.", "r²SCAN can give a metal moments that are too large, or that the real one lacks, and can choose the wrong order."], "caution": "The crystal's structure or ground state is in some doubt; see the notes after the results.", "structure": {"cell": {"a": 3.879, "c": 15.396}, "sites": [["Fe", "1a", 0, 0, 0], ["Pd", "1c", 0.5, 0.5, 0], ["Pd", "1d", 0.5, 0.5, 0.5], ["Pd", "2h", 0.5, 0.5, 0.249], ["Pd", "4i", 0, 0.5, 0.124], ["Pd", "4i", 0, 0.5, 0.3744], ["Al", "1b", 0, 0, 0.5], ["Al", "2g", 0, 0, 0.2505]], "relaxed_in": "r²SCAN", "starting_structure": "a calculated one from the Alexandria database"}, "values": {"filled_shells": {"Fe 3d": {"electrons_per_atom": 6.3, "centre_eV": -4.0, "lower_mark_eV": -5.4, "upper_mark_eV": -1.2}, "Pd 4d": {"electrons_per_atom": 9.3, "centre_eV": -2.87, "lower_mark_eV": -4.9, "upper_mark_eV": -0.9}, "Al 3p": {"electrons_per_atom": 1.9, "centre_eV": -3.91, "lower_mark_eV": -6.0, "upper_mark_eV": -1.2}}, "states_at_the_fermi_level_per_eV_per_atom": 0.72, "mean_states_per_eV_per_atom_in_ranges_from_the_fermi_level": {"−1.5 to 0 eV": 1.11, "−0.3 to 0 eV": 0.94, "0 to 0.3 eV": 0.51, "0 to 1.5 eV": 0.41}, "shares_at_the_fermi_level_percent": {"Pd 4d": 76, "Fe 3d": 4, "Al 3p": 3, "the rest": 17}, "states_at_the_fermi_level_per_eV_per_atom_of_its_element": {"Fe 3d": 0.47, "Pd 4d": 0.72, "Al 3p": 0.13}}, "ground_state": {"method": "r²SCAN", "program": "our DFT code", "energy_above_hull_meV_per_atom": 40, "magnetic_order": "antiferromagnetic", "kind_of_order_is_decided_in_this_method": false}, "notes_on_the_results": {"notes": ["Within 1.5 eV of the Fermi level the density of states, per eV and atom and averaged over about 0.1 eV, is highest (1.90) at the lower end of that range. Within 1.5 eV of the Fermi level it is lowest (0.25) at +1.45 eV.", "The remaining notes are on the crystal's structure and ground state.", "The magnetic order is undecided, since the lowest states are too close to rank with confidence."]}, "run_times": {"this_property": ["Our DFT code, r²SCAN single point with density of states (32 atoms, 243 k-points, 867-point k-mesh for the density of states, spin-polarised): 20 min on 16 vCPUs (Intel Xeon)."]}}